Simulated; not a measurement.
{"material": "amorphous SiO₂/largely crystalline HfO₂ with an oxide layer of 75% Li and 25% V", "family": "dipole layers between amorphous silica and largely crystalline hafnia", "design": {"dopant": "V", "codopant": "Li", "share": 75}, "added_cations_1e14_per_cm2": {"Li": 5.44, "V": 1.81}, "method": "Learned potentials made this structure. NEP89 quenched the two films, and PET-MAD relaxed them, and then, with every mass set to 25 u, melted the middle of the stack at 5000 K, held it at 3200 K for 4.5 ps, cooled it to 1400 K in 9 ps and then to 100 K, and relaxed it. r²SCAN at 500 eV (PAW, Γ point, dipole correction) then relaxed it for up to 12 steps, towards 0.12 eV/Å. Atoms tagged 0 stayed where the potentials put them, and those tagged 2 moved as one body. The undoped stacks' and crystalline oxides' values were calculated beforehand in the DFT code, with the same PAW files. A threshold shift is the vacuum step of a blank, which is the same stack with a layer of HfO₂, less this stack's.", "check_against_measurements": "This method missed its check: for six elements, differences between mean shifts were 0.32 V off, where 0.25 was allowed and predicting no change gives 0.44. That supports a large change's direction, and not its size. The other quantities are unchecked. No measured shift was compared for Li. No measured shift was compared for V.", "limits": "There is no silicon channel, gate metal or fixed charge, and the layer was put at the interface by hand. The potentials have no explicit long-range electrostatics. PET-MAD's energies favour large dipoles more than r²SCAN's do, so it probably exaggerates differences between layers. The slab's free faces can set its gap. The melt's height is fixed by an assumed volume for each oxide, which the added thickness mostly repeats.", "note": "This is one small glass. Its step scatters from glass to glass by 0.6 to 1.2 V, depending on the layer, so only the mean of many is a prediction. A state's shares are as the DFT code divides it among the atoms, and another division would give other shares.", "zero_of_the_shifts": "The blank only adds HfO₂ to HfO₂, which should shift nothing, yet its vacuum step lies 0.26 ± 0.05 V from that of the stack with no layer, for an unknown cause. So the zero of these shifts is unsure by about that much, and those from the blank were mostly more negative than the measured ones.", "threshold_shift_of_all_cells_V": {"mean": -0.813, "standard_error": 0.087, "cells": 126, "mean_from_the_stack_with_no_layer": -0.547}, "r2SCAN": {"vacuum_step_hafnia_less_silica_eV": -1.007, "slab_gap_eV": 2.554, "highest_filled_state_shares": {"O": 0.92, "Si": 0.0, "Hf": 0.05, "Li": 0.02, "V": 0.0}, "lowest_empty_state_shares": {"O": 0.27, "Si": 0.01, "Hf": 0.02, "Li": 0.01, "V": 0.7}, "threshold_shift_V": -0.611, "largest_force_left_eV_per_angstrom": 0.096, "dopants": {"Li": {"effective_coordination_number": 3.04, "oxygen_bond_angstrom": 1.953, "share_of_its_oxygens_on_Si": 0.25, "share_of_its_oxygens_on_Hf": 0.81}, "V": {"effective_coordination_number": 3.91, "oxygen_bond_angstrom": 1.716, "share_of_its_oxygens_on_Si": 0.25, "share_of_its_oxygens_on_Hf": 0.5}}, "Si_O_Si_bridges": 43, "oxygens_on_one_Si": 10, "O_O_bonds": 0}, "structure_from_the_learned_potentials": {"cell_angstrom": [10.5, 10.5, 28.0], "elements": "O O O O Si O Si O O O O O Si O O Si Si Si O Si Si O O O Si O Si O O Si O O O Si O O O O O Si Si O O Si O O O O O Si Si O O O O O O Si Si O Si O O O Si Si O O Si O O Si O O Hf Hf O O O O O O O O O Hf Hf O Hf O Hf Hf Hf Hf O O Hf O Hf O O O O O O O O Hf Hf O Hf Hf Hf O O O Hf O O O O O O Hf O Hf O O O O O O Hf Hf O O O Hf O O O O Hf Hf O Li V O Li V O O O Li Li O Li O O Li", "tags": "1011000011011110101110010000111011011111000100010111010000001110010100101121121211222112121112222122121112122222112222212112111112122121111222121111111111111111", "positions_angstrom": [[4.367, 7.964, 10.272], [8.443, 6.073, 7.72], [7.995, 5.931, 10.145], [5.202, 9.945, 11.83], [9.724, 2.888, 8.201], [2.887, 0.908, 7.906], [4.263, 3.494, 6.873], [10.034, 6.24, 5.71], [0.894, 9.125, 9.988], [0.254, 10.005, 12.384], [4.219, 4.968, 6.207], [10.442, 6.444, 9.939], [3.408, 1.872, 9.166], [5.307, 5.543, 9.784], [1.07, 4.537, 11.55], [7.697, 0.242, 5.731], [2.025, 3.19, 11.683], [8.454, 5.959, 6.087], [6.921, 1.246, 11.201], [1.164, 6.056, 10.946], [6.652, 5.18, 10.606], [3.634, 6.554, 8.068], [2.22, 6.694, 5.904], [7.491, 7.912, 12.99], [1.938, 1.7, 6.819], [7.77, 4.581, 5.496], [6.352, 8.117, 5.99], [4.83, 7.526, 5.846], [7.037, 3.617, 10.411], [5.789, 0.272, 10.584], [8.856, 2.406, 12.075], [3.028, 2.708, 6.117], [8.911, 8.827, 8.926], [9.226, 5.745, 9.118], [8.655, 2.882, 7.014], [9.003, 2.044, 9.445], [4.831, 7.595, 12.845], [6.402, 5.585, 12.136], [2.366, 2.442, 10.264], [8.016, 2.366, 10.702], [7.491, 9.409, 8.374], [9.236, 10.458, 5.287], [0.541, 7.594, 7.805], [1.169, 8.939, 11.611], [6.641, 9.567, 5.258], [3.904, 3.24, 8.466], [10.012, 4.357, 8.836], [6.579, 9.797, 9.611], [6.643, 8.289, 7.573], [4.015, 6.517, 9.617], [6.237, 6.822, 13.163], [2.747, 9.2, 11.976], [7.672, 0.173, 7.365], [1.036, 7.324, 11.97], [0.144, 10.117, 7.572], [0.609, 8.67, 5.404], [5.844, 3.1, 6.702], [0.024, 8.908, 8.653], [0.727, 7.261, 6.204], [7.322, 1.73, 5.179], [9.261, 3.572, 15.647], [1.283, 2.048, 12.502], [2.662, 6.014, 10.329], [1.306, 0.767, 5.647], [0.179, 10.134, 5.942], [4.241, 8.634, 11.752], [0.671, 2.4, 7.62], [2.952, 8.81, 15.616], [3.73, 6.478, 6.471], [7.495, 7.1, 5.444], [4.62, 1.079, 9.855], [7.357, 3.101, 6.085], [7.542, 10.254, 17.602], [3.357, 2.093, 15.138], [7.356, 7.11, 22.393], [0.826, 3.5, 18.676], [7.722, 7.332, 18.067], [8.504, 1.86, 22.821], [5.647, 2.962, 14.026], [8.83, 3.611, 21.008], [2.114, 1.855, 19.02], [5.183, 6.936, 16.956], [3.253, 5.356, 22.819], [0.856, 3.607, 20.815], [0.817, 8.859, 22.774], [1.044, 0.154, 18.56], [10.115, 1.348, 13.16], [8.505, 8.858, 22.821], [6.07, 3.583, 18.722], [6.104, 3.612, 20.808], [8.941, 8.742, 17.491], [3.396, 1.916, 17.409], [7.179, 6.321, 16.398], [7.356, 3.61, 22.395], [3.259, 8.863, 22.818], [6.063, 8.861, 22.762], [4.695, 8.862, 21.288], [0.03, 7.547, 16.896], [9.947, 8.86, 21.299], [3.258, 1.86, 22.817], [4.936, 3.327, 17.036], [3.575, 3.61, 21.0], [7.288, 1.95, 18.8], [6.312, 6.199, 14.615], [8.885, 5.139, 15.492], [3.58, 7.11, 21.008], [2.658, 6.677, 17.673], [4.695, 1.862, 21.288], [7.359, 0.108, 22.394], [0.814, 1.861, 22.776], [9.947, 1.861, 21.3], [2.109, 3.608, 22.398], [5.92, 0.17, 18.691], [8.62, 10.484, 13.977], [8.828, 7.113, 21.003], [6.059, 5.361, 22.765], [2.109, 7.11, 22.399], [6.106, 7.108, 20.806], [0.858, 7.113, 20.814], [4.782, 5.158, 19.081], [3.579, 0.113, 21.001], [1.979, 0.638, 16.846], [10.146, 8.841, 19.169], [2.114, 0.109, 22.4], [3.81, 4.793, 15.104], [0.989, 7.215, 18.651], [4.571, 0.116, 17.187], [10.016, 3.272, 17.1], [4.774, 1.876, 19.143], [0.811, 5.364, 22.766], [2.398, 3.88, 17.501], [8.501, 5.363, 22.818], [4.692, 5.359, 21.29], [3.945, 5.236, 17.132], [6.063, 1.863, 22.762], [5.057, 8.897, 19.118], [0.14, 5.381, 19.092], [8.741, 1.531, 17.532], [7.075, 4.66, 17.421], [8.832, 0.11, 21.008], [0.857, 0.109, 20.819], [6.106, 0.109, 20.808], [3.776, 8.544, 17.297], [9.943, 5.363, 21.294], [7.997, 2.514, 15.893], [6.931, 1.765, 13.232], [4.022, 3.346, 14.194], [2.203, 8.974, 18.602], [6.046, 7.209, 18.961], [8.607, 8.76, 14.081], [7.999, 8.236, 15.64], [3.369, 3.555, 12.536], [10.076, 1.794, 19.137], [2.976, 0.124, 15.27], [10.162, 6.478, 15.316], [10.129, 2.822, 14.523], [1.144, 8.548, 15.483], [10.022, 0.019, 17.122], [10.117, 8.115, 14.218], [6.362, 3.371, 15.733]]}, "structure_after_r2SCAN": {"cell_angstrom": [10.5, 10.5, 28.0], "elements": "O O O O Si O Si O O O O O Si O O Si Si Si O Si Si O O O Si O Si O O Si O O O Si O O O O O Si Si O O Si O O O O O Si Si O O O O O O Si Si O Si O O O Si Si O O Si O O Si O O Hf Hf O O O O O O O O O Hf Hf O Hf O Hf Hf Hf Hf O O Hf O Hf O O O O O O O O Hf Hf O Hf Hf Hf O O O Hf O O O O O O Hf O Hf O O O O O O Hf Hf O O O Hf O O O O Hf Hf O Li V O Li V O O O Li Li O Li O O Li", "tags": "1011000011011110101110010000111011011111000100010111010000001110010100101121121211222112121112222122121112122222112222212112111112122121111222121111111111111111", "positions_angstrom": [[4.332, 7.932, 10.257], [8.443, 6.073, 7.72], [7.976, 5.928, 10.152], [5.18, 9.887, 11.816], [9.724, 2.888, 8.201], [2.887, 0.908, 7.906], [4.263, 3.494, 6.873], [10.034, 6.24, 5.71], [0.856, 9.113, 10.012], [0.214, 9.872, 12.473], [4.219, 4.968, 6.207], [10.435, 6.43, 9.943], [3.394, 1.871, 9.169], [5.307, 5.515, 9.757], [1.032, 4.487, 11.528], [7.697, 0.242, 5.731], [1.915, 3.101, 11.694], [8.454, 5.959, 6.087], [6.854, 1.235, 11.174], [1.16, 6.004, 10.938], [6.639, 5.151, 10.601], [3.634, 6.554, 8.068], [2.22, 6.694, 5.904], [7.351, 7.77, 13.028], [1.938, 1.7, 6.819], [7.77, 4.581, 5.496], [6.352, 8.117, 5.99], [4.83, 7.526, 5.846], [7.062, 3.601, 10.395], [5.751, 0.231, 10.574], [8.782, 2.285, 12.114], [3.028, 2.708, 6.117], [8.908, 8.822, 8.918], [9.212, 5.738, 9.129], [8.655, 2.882, 7.014], [9.01, 2.042, 9.455], [4.717, 7.513, 12.825], [6.329, 5.494, 12.133], [2.346, 2.414, 10.269], [7.995, 2.323, 10.711], [7.491, 9.409, 8.374], [9.236, 10.458, 5.287], [0.541, 7.594, 7.805], [1.144, 8.88, 11.633], [6.641, 9.567, 5.258], [3.904, 3.24, 8.466], [10.012, 4.357, 8.836], [6.57, 9.776, 9.608], [6.643, 8.289, 7.573], [4.003, 6.477, 9.616], [6.089, 6.701, 13.182], [2.718, 9.188, 11.954], [7.672, 0.173, 7.365], [1.056, 7.265, 11.967], [0.144, 10.117, 7.572], [0.609, 8.67, 5.404], [5.844, 3.1, 6.702], [0.024, 8.908, 8.653], [0.727, 7.261, 6.204], [7.322, 1.73, 5.179], [8.983, 3.256, 15.769], [1.067, 1.982, 12.438], [2.656, 5.945, 10.317], [1.306, 0.767, 5.647], [0.179, 10.134, 5.942], [4.197, 8.59, 11.74], [0.671, 2.4, 7.62], [2.678, 8.449, 15.755], [3.73, 6.478, 6.471], [7.495, 7.1, 5.444], [4.584, 1.043, 9.849], [7.357, 3.101, 6.085], [7.221, 9.916, 17.753], [3.054, 1.79, 15.215], [7.002, 6.75, 22.521], [0.489, 3.155, 18.807], [7.389, 6.99, 18.122], [8.149, 1.5, 22.949], [5.404, 2.653, 14.176], [8.476, 3.252, 21.136], [1.768, 1.494, 19.146], [4.855, 6.588, 17.068], [2.899, 4.996, 22.947], [0.502, 3.247, 20.944], [0.463, 8.5, 22.902], [0.704, -0.204, 18.684], [9.997, 1.19, 13.205], [8.151, 8.498, 22.95], [5.72, 3.229, 18.839], [5.75, 3.252, 20.937], [8.622, 8.408, 17.587], [3.042, 1.57, 17.541], [6.835, 6.007, 16.463], [7.002, 3.25, 22.523], [2.905, 8.504, 22.946], [5.709, 8.502, 22.891], [4.341, 8.502, 21.416], [-0.278, 7.218, 17.0], [9.593, 8.501, 21.427], [2.904, 1.501, 22.945], [4.584, 2.94, 17.178], [3.221, 3.25, 21.128], [6.95, 1.628, 18.892], [6.065, 6.064, 14.628], [8.575, 4.817, 15.622], [3.225, 6.751, 21.136], [2.325, 6.318, 17.816], [4.341, 1.502, 21.416], [7.005, -0.251, 22.523], [0.46, 1.502, 22.904], [9.592, 1.501, 21.428], [1.754, 3.249, 22.526], [5.58, -0.173, 18.813], [8.52, 10.278, 14.039], [8.474, 6.753, 21.131], [5.704, 5.001, 22.893], [1.754, 6.75, 22.527], [5.751, 6.749, 20.935], [0.503, 6.753, 20.942], [4.448, 4.808, 19.213], [3.224, -0.247, 21.129], [1.664, 0.26, 16.963], [9.789, 8.48, 19.288], [1.759, -0.25, 22.528], [3.588, 4.479, 15.247], [0.641, 6.86, 18.768], [4.25, -0.223, 17.308], [9.702, 2.934, 17.228], [4.428, 1.528, 19.278], [0.457, 5.005, 22.895], [2.065, 3.538, 17.639], [8.147, 5.003, 22.946], [4.338, 5.0, 21.418], [3.624, 4.893, 17.279], [5.708, 1.503, 22.89], [4.732, 8.546, 19.234], [-0.203, 5.027, 19.213], [8.414, 1.187, 17.645], [6.626, 4.329, 17.446], [8.477, -0.25, 21.137], [0.503, -0.251, 20.947], [5.752, -0.25, 20.936], [3.444, 8.18, 17.451], [9.588, 5.004, 21.422], [7.738, 2.172, 15.972], [6.759, 1.611, 13.3], [3.78, 3.05, 14.319], [1.856, 8.616, 18.742], [5.724, 6.851, 19.075], [8.444, 8.558, 14.162], [7.788, 7.973, 15.686], [3.209, 3.374, 12.65], [9.727, 1.443, 19.254], [2.762, -0.233, 15.424], [9.818, 6.2, 15.382], [9.911, 2.578, 14.638], [0.878, 8.217, 15.605], [9.696, -0.318, 17.241], [9.931, 7.859, 14.26], [6.065, 2.989, 15.927]]}, "run_times": ["melt and quench of 2 cells with the learned potential PET-MAD, 64 runs (160 atoms): 2,052 to 5,844 s each on 4 vCPUs (AMD EPYC, Intel Xeon).", "r²SCAN relaxation, 127 runs (160 atoms): 99 to 671 s each on 16 vCPUs (AMD EPYC, Intel Xeon).", "HSE06 single point, 4 runs (160 atoms): 463 to 882 s each on 16 vCPUs (AMD EPYC, Intel Xeon)."]}